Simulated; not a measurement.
{"formula": "Bi2NiTeO8", "space_group": "Cmmm", "property": "magnetic ground state among collinear orders", "method": {"name": "r²SCAN+U (U = 2.4 eV on Ni)", "program": "dft", "known_error": "On oxides and halides with a U in our tests, it told rightly whether a magnet has a net moment or is an antiferromagnet in 158 of 184, missed measured ordered moments by 0.3 μB on average, and gave an order to 10 of 11 that really have none. Its competing phases and elements may have used any of our builds. Put on one zero, their energies agreed within 0.13 meV per atom in nine of ten, but about one magnetic run in fifty ended in another state."}, "notes": ["The moments are spins alone, and a site's is that within a sphere whose radius is about 0.4 of its atom's shortest bond.", "The values with spin–orbit coupling rest on a further run, with no atom moved and the spins started along c. All the others leave it out."], "caution": "Some of these results are doubtful; see the notes after them.", "structure": {"cell": {"a": 6.802, "b": 6.958, "c": 6.695}, "sites": [["Bi", "4k", 0, 0, 0.2434], ["Ni", "2b", 0.5, 0, 0], ["Te", "2c", 0.5, 0, 0.5], ["O", "4g", 0.2067, 0, 0], ["O", "4h", 0.2146, 0, 0.5], ["O", "8n", 0, 0.3202, 0.2769]], "relaxed_in": "r²SCAN+U (U = 2.4 eV on Ni)", "starting_structure": "a calculated one from the Alexandria database"}, "values": {"magnetic_order": "antiferromagnetic", "kind_of_order_is_decided_in_this_method": false, "net_moment_μB_per_formula_unit": 0.0, "site_moments_μB": {"Ni": [1.7, -1.7]}, "with_spin_orbit": {"sizes_of_spin_moments_μB": {"Ni": 1.69}}, "without_it_on_the_same_k_points": {"sizes_of_spin_moments_μB": {"Ni": 1.7}}, "list_of_orders": [{"order": "the ground state's order (spins opposed in half of the Ni–Ni pairs at 4.86 Å and none at 6.70 Å)", "energy_meV_per_magnetic_atom": -2.5}, {"order": "spins opposed in all of the Ni–Ni pairs at 4.86 Å and all at 6.70 Å", "energy_meV_per_magnetic_atom": -1.9}, {"order": "parallel spins", "energy_meV_per_magnetic_atom": 0}, {"order": "spins opposed in half of the Ni–Ni pairs at 4.86 Å and all at 6.70 Å", "energy_meV_per_magnetic_atom": 0.8}]}, "ground_state": {"method": "r²SCAN+U", "program": "dft", "energy_above_hull_meV_per_atom": 118}, "notes_on_the_results": {"notes": ["By their coarse meshes of k-points, the list's energies can be several meV off.", "The magnetic order is undecided, since the lowest states are too close to rank with confidence. One of them has a net moment of 2.0 μB per formula unit, and the values are for another. Spins are opposed in half of the Ni–Ni pairs at 4.86 Å and in none at 6.70 Å. The spins form alternating (110) layers, 4.9 Å apart.", "This is the lowest state found from seven collinear starts. The list's distances and energies, per Ni, are from rougher runs with fewer k-points, on the structure relaxed from parallel spins. With the full k-points, and relaxed only where that promised a gain, this state lies 3.6 meV per Ni below parallel spins. Relaxing this order promised next to no gain, so its structure is the one to which the parallel start relaxed. The list leaves out further states, from +1.7 up.", "The electrons with a U may settle in several states, and this is the lowest that a search found in this cell.", "The crystal comes out as a metal with its U, which suits insulators: a U favours moments, and an order of charges or orbitals that would open a gap can be missed."]}}